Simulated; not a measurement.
{"formula": "AlNb3(PO4)6", "space_group": "R3", "property": "piezoelectric response", "method": {"name": "r²SCAN, from the Berry phases and stresses of strained cells, the Born charges and the vibrations at Γ, at 0 K", "program": "dft", "known_error": "In our tests of r²SCAN on three crystals like wurtzite, d₃₃ was 2 to 20% from the measured one, and a soft crystal's coefficients, or those whose electrons' and atoms' parts largely cancel, can be much further off."}, "notes": ["The coefficients are the independent ones of one domain, in Voigt's notation, with x along a and y in the plane of a and b. e is for a held strain, and d for a free crystal. Both change sign in the inverted crystal.", "The remaining notes are on the crystal's structure and ground state.", "In a wide-gap oxide of Ti, V, Nb, Ta, Mo or W, the gap in r²SCAN is typically 0 to 15% below the measured edge of absorption, by our tests."], "caution": "Some of these results are doubtful; see the notes after them.", "values": {"largest_longitudinal_e_C_per_m2": 0.11, "largest_longitudinal_d_pC_per_N": 2.3, "largest_shear_d_pC_per_N": 2.7, "size_of_hydrostatic_d_pC_per_N": 1.4, "largest_longitudinal_g_mV_m_per_N": 25.4, "largest_thickness_coupling_k2_percent": 0.2, "largest_shear_thickness_coupling_k2_percent": 0.2, "largest_clamped_film_e31f_C_per_m2": 0.17, "largest_harvesting_figure_GPa": 0.31, "e_C_per_m2": {"e11": 0.02, "e14": -0.07, "e15": 0.06, "e22": 0.06, "e31": -0.04, "e33": -0.11}, "d_pC_per_N": {"d11": 0.0, "d14": -1.3, "d15": 1.0, "d22": 0.4, "d31": 0.5, "d33": -2.3}, "elastic_constants_GPa": {"C11": 207, "C12": 81.4, "C13": 76.1, "C33": 79.5, "C44": 56.7, "C14": -10.6, "C15": 2.3}}, "structure": {"cell": {"a": 8.595, "c": 22.054}, "sites": [["Al", "3a", 0, 0, 0.0007], ["Nb", "3a", 0, 0, 0.2183], ["Nb", "3a", 0, 0, 0.4995], ["Nb", "3a", 0, 0, 0.7163], ["P", "9b", 0.0046, 0.728, 0.1048], ["P", "9b", 0.015, 0.2958, 0.6089], ["O", "9b", 0.0182, 0.1979, 0.2658], ["O", "9b", 0.0413, 0.8443, 0.0506], ["O", "9b", 0.0322, 0.2003, 0.5522], ["O", "9b", 0.036, 0.8299, 0.764], ["O", "9b", 0.1645, 0.697, 0.116], ["O", "9b", 0.1664, 0.4679, 0.3297], ["O", "9b", 0.164, 0.6919, 0.8302], ["O", "9b", 0.1802, 0.4722, 0.6181]], "relaxed_in": "r²SCAN", "starting_structure": "a calculated one from the Materials Project"}, "ground_state": {"method": "r²SCAN", "program": "dft", "energy_above_hull_meV_per_atom": 0, "magnetic_order": "none"}, "notes_on_the_results": {"notes": ["The longitudinal e is largest in size along c, at −0.11 C/m². Of that, −0.04 comes from the electrons with the atoms held, and −0.07 from the atoms' shifts, to which the vibration at 159 cm⁻¹ (71% O and 20% P, by kinetic energy) gives −0.12.", "A plate's most nearly longitudinal thickness vibration has a coupling k² of up to 0.2%, with the plate's normal along c. Along it, the static permittivity with the cell held is 10.3, and the stiffness against stretching is 79 GPa. A shear thickness vibration's k² is up to 0.2%, with the normal along (x, y, z) = (0.02, 0.45, 0.89). Its motion is along (x, y, z) = (−0.08, −0.64, 0.77), with an e of 0.07 C/m² in size and a stiffness at zero field of 28.7 GPa. The static permittivity along that normal is 10.3.", "In a film that its substrate holds in the plane, the transverse coefficient e₃₁,f, which is the charge on its faces for a stretch in the plane, is up to 0.17 C/m² in size, with the film's normal along (x, y, z) = (0.10, 0.81, 0.57). With that normal, e₃₁,f is −0.17 C/m² for a stretch along (x, y, z) = (0.67, 0.37, −0.64), against −0.02 for one across that. Of the −0.17, −0.03 comes from the electrons with the atoms held, and −0.14 from the atoms' shifts, to which the vibration at 325 cm⁻¹ (61% O and 31% Nb, by kinetic energy) gives −0.16. The harvesting figure e₃₁,f²/ε is up to 0.31 GPa, with the normal along (x, y, z) = (0.11, 0.81, 0.58), where the film's relative permittivity is 10.5.", "In size, the largest longitudinal d is 2.3 pC/N, along c. The largest voltage coefficient g of a plate with electrodes on its faces, which is d over the free crystal's permittivity, both along its normal, is 25.4 mV m/N, along c. The largest shear coefficient of any cut is 2.7 pC/N in size, with the field along (x, y, z) = (−0.07, 0.57, 0.82), and the shear in a plane that contains the field. The hydrostatic coefficient, which is the polarisation that an equal pressure on all sides gives, is 1.4 pC/N in size. For a field along the polar axis, in whichever sense gives the larger result, the least of the three principal strain coefficients is −0.5 pC/N. That is no further from zero than its error of 0.8 pC/N, so its sign isn't settled."]}, "run_times": {"this_property": ["r²SCAN DFPT Γ-point phonons, permittivity and Born charges with their ground state (34 atoms, 25 k-points, further k-points of its own for the field's response): 12 min on 4 vCPUs (Intel Xeon Platinum 8175M).", "r²SCAN single point with Berry-phase polarisation (34 atoms, 3×3×3 k-mesh): 30 s on 4 vCPUs (Intel Xeon).", "r²SCAN single point with Berry-phase polarisation, 4 runs (34 atoms, 3×3×3 k-mesh): 15 to 27 s each on 16 vCPUs (Intel Xeon), summing to 84 s.", "Together these used 72 vCPU-minutes."]}}